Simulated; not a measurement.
{"material": "amorphous Sb₆₀Se₄₀", "nominal_atomic_percent": {"Sb": 60.0, "Se": 40.0}, "how_its_cells_were_made": "A learned potential (a NEP) cooled 6 melts of about 100 atoms (starting temperature 1200 K) at 0.7 to 2.1 K/ps, under 0.3 GPa, and another, PET-MAD, annealed them. VASP, in r²SCAN+rVV10 without spin, then relaxed each glass's atoms and volume at 0 K. The melts were cooled under a load, which was chosen to bring six trial glasses near their measured densities. So fast a quench leaves more disorder than a real glass has, and the composition may really crystallise or unmix.", "cell": "Number 3 of 6. One cell's values scatter about the glass's.", "atoms_in_the_cell": {"Sb": 60, "Se": 40}, "structure": {"method": "A learned potential's quench, last relaxed in r²SCAN+rVV10 by our DFT code.", "cubic_cell_side_angstrom": 14.586, "positions_angstrom": {"Sb": [[2.5, 4.5, 13.54], [3.67, 12.95, 13.46], [3.87, 10.16, 10.57], [13.29, 13.61, 1.56], [1.94, 0.83, 9.34], [13.49, 8.02, 13.64], [10.29, 13.04, 12.84], [5.38, 11.0, 4.83], [7.28, 13.83, 11.63], [12.22, 1.9, 9.04], [8.87, 4.11, 4.11], [0.54, 3.45, 6.12], [1.46, 0.16, 6.52], [10.61, 6.89, 5.59], [12.8, 7.99, 7.15], [10.07, 4.79, 0.19], [7.22, 4.53, 7.88], [3.04, 1.66, 0.74], [6.22, 6.3, 11.23], [13.04, 1.04, 4.22], [13.93, 7.96, 3.45], [7.71, 12.7, 4.94], [9.91, 0.25, 8.39], [6.47, 3.35, 0.87], [11.6, 6.76, 10.49], [13.4, 10.2, 10.66], [12.97, 12.26, 13.62], [8.53, 8.58, 6.62], [9.6, 11.24, 6.63], [13.57, 6.16, 1.26], [13.54, 12.53, 9.02], [0.19, 10.36, 2.16], [2.36, 14.19, 2.67], [9.28, 5.16, 9.93], [10.89, 12.68, 2.91], [3.9, 7.79, 12.24], [3.75, 3.93, 3.45], [1.52, 8.97, 14.49], [6.97, 12.38, 1.23], [5.53, 12.4, 8.64], [11.72, 9.99, 0.21], [11.09, 9.25, 9.09], [5.58, 6.87, 2.66], [3.59, 5.76, 5.74], [1.57, 6.35, 11.5], [7.85, 8.9, 13.69], [0.16, 2.81, 12.88], [0.88, 10.59, 6.52], [7.21, 8.96, 3.98], [11.95, 10.9, 5.0], [2.66, 8.91, 8.24], [11.87, 1.42, 0.74], [1.87, 6.23, 1.13], [5.69, 2.07, 8.99], [11.15, 8.65, 3.4], [10.93, 4.11, 7.71], [1.75, 11.08, 12.27], [10.95, 2.94, 11.41], [5.4, 2.05, 5.0], [2.81, 4.86, 9.32]], "Se": [[9.07, 13.8, 0.56], [9.94, 6.82, 13.28], [8.45, 10.3, 2.12], [1.79, 11.08, 4.09], [10.08, 10.22, 12.75], [13.48, 14.21, 6.37], [7.66, 2.12, 2.85], [14.15, 2.7, 0.86], [5.6, 10.07, 7.23], [0.75, 3.12, 9.72], [5.53, 6.56, 8.75], [0.99, 5.96, 5.81], [1.46, 2.8, 3.75], [8.9, 2.55, 6.7], [10.57, 0.3, 4.31], [0.38, 8.43, 9.48], [4.44, 3.49, 10.83], [5.15, 8.11, 0.53], [6.86, 5.34, 5.35], [5.49, 1.01, 0.12], [8.28, 3.21, 13.63], [4.42, 14.35, 4.25], [12.88, 4.57, 12.35], [0.32, 13.89, 10.73], [11.19, 12.96, 10.0], [7.8, 12.0, 9.86], [8.5, 5.83, 2.03], [6.43, 11.3, 13.52], [13.17, 5.73, 8.57], [7.36, 8.66, 11.14], [2.46, 12.45, 7.34], [3.38, 12.14, 1.37], [12.04, 0.81, 12.81], [12.67, 3.5, 5.18], [3.79, 2.49, 7.15], [4.91, 14.54, 10.72], [1.8, 0.18, 13.57], [6.68, 14.1, 6.89], [3.72, 7.9, 4.27], [8.53, 1.29, 10.35]]}}, "density": {"method": "The volume that VASP's r²SCAN+rVV10 gave after the learned potential's quench.", "known_error": "It was about 4% under the measured density in 32 chalcogenide glasses and films.", "g_per_cm3": 5.6}, "thermal_conductivity": {"method": "Calculated by the harmonic theory of Allen and Feldman, in r²SCAN+rVV10 without spin, by our plane-wave PAW DFT code. That relaxed the cell's atoms again at its volume, to 0.003 eV/Å, and found its force constants by perturbation theory, at 300 eV and Γ. They were interpolated to 4×4×4 wavevectors. The long-ranged forces of the Born charges are left out in this cell, where the filled and empty levels at that k-point, which may be a defect's, lie within 0.5 eV, and the levels there are smeared by 0.05 eV. A mode's diffusivity sums its couplings to the others by the heat flux, and we gave that sum's delta function a Gaussian's standard deviation of 0.31 meV, which is four spacings of the lower half of the modes. The modes have Bose–Einstein statistics, and the structure is frozen at every temperature. Anharmonicity, the long free paths of sound waves, any electrons' heat and a film's interfaces are left out.", "known_error": "It usually reads low, and it failed its check on changes. For about 35 chalcogenide glasses and films at room temperature, it gave a median of about 0.75 of the measured value, and 0.6 to 1.15 for eight in ten. Most bulk selenides read about 0.7, as did Ge₂Sb₂Te₅, the best-measured film, while one laboratory's films and two Te-rich glasses mostly read high. It followed the changes among bulk Ge–Ga–Se glasses, but among like tellurides it did worse than assuming none. Other temperatures are unchecked, and many such glasses soften or crystallise below 600 K.", "at_300_k_w_per_m_k": 0.169, "along_x_y_and_z_at_300_k_w_per_m_k": [0.162, 0.175, 0.171], "by_temperature_w_per_m_k": {"100 K": 0.157, "150 K": 0.164, "200 K": 0.167, "250 K": 0.168, "300 K": 0.169, "400 K": 0.17, "500 K": 0.17, "600 K": 0.171}}, "notes_on_the_results": {"remarks": ["2 of the 6 melts showed Bragg peaks at first, and ended amorphous only when cooled again, faster."]}, "run_times": ["r²SCAN+rVV10 relaxation, perturbation theory and Allen–Feldman sums in our DFT code (100 atoms): 1,107 s on 16 vCPUs (AMD EPYC)."]}